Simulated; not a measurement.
{"formula": "CdPt(PO4)2", "space_group": "C2/m", "property": "effective masses", "method": {"name": "r²SCAN without spin–orbit coupling or phonons, as the bare bands' conductivity masses, averaged over each edge's carriers at 300 K", "program": "The DFT code and BoltzTraP2 26.3.1"}, "notes": ["A carrier's mass is the harmonic mean over directions.", "The distance to the next band is the least at one k-point, among the states within 0.1 eV of the edge.", "Spin–orbit coupling on its heavy atoms can change the masses markedly.", "Values are capped at 50 mₑ. A heavier mass is only rough, and the interpolation's noise can make it far too light.", "Coordinates of k are in the reciprocal axes of the conventional cell.", "The remaining notes are on the crystal's structure and ground state.", "The gap of an oxide of Zn, Cd, In or tetravalent Sn in r²SCAN is often half the real one."], "caution": "Some of these results are doubtful; see the notes after them.", "structure": {"cell": {"a": 7.884, "b": 5.222, "c": 6.93, "beta": 90.15}, "sites": [["Cd", "2a", 0, 0, 0], ["Pt", "2c", 0, 0, 0.5], ["P", "4i", 0.3549, 0, 0.2778], ["O", "4i", 0.2491, 0, 0.462], ["O", "4i", 0.2698, 0, 0.0848], ["O", "8j", 0.0266, 0.2561, 0.7153]], "relaxed_in": "r²SCAN", "starting_structure": "a calculated one, made by putting other elements into a structure from the Materials Project or the Crystallography Open Database and relaxing it with the learned potential PET-OMat"}, "values": {"electron_mass_mₑ": 2.1, "electron_masses_by_direction_mₑ": {"along b": 0.78, "at 2° from the normal to the ab plane": 8.4, "at 2° from a": 32}, "electron_density_of_states_mass_mₑ": 6.8, "effective_density_of_conduction_states_at_300_K_per_cm3": 4.4e+20, "conduction_bottom_at": "zone-boundary point k = (0.5, 0.5, −0.5)", "distance_to_the_next_conduction_band_eV": 0.64, "hole_mass_mₑ": 3.7, "hole_masses_by_direction_mₑ": {"along b": 1.9, "at 3° from the normal to the bc plane": 3.8, "at 3° from c": "over 50"}, "hole_density_of_states_mass_mₑ": 4.9, "effective_density_of_valence_states_at_300_K_per_cm3": 2.7e+20, "valence_top_at": "zone-boundary point k = (1, 0, 0)", "distance_to_the_next_valence_band_eV": 0.62}, "ground_state": {"method": "r²SCAN", "program": "dft", "energy_above_hull_meV_per_atom": 11, "magnetic_order": "none"}, "notes_on_the_results": {"notes": ["Holes, whose edge lies at the zone-boundary point k = (1, 0, 0): 1.88 mₑ along b, 3.79 at 3° from the normal to the bc plane and 63 at 3° from c, with a harmonic mean of 3.69. Their density-of-states mass, with all bands and valleys, is 4.92 mₑ. At the edge's own wavevector, the next band lies 0.79 eV lower. Among the states within 0.1 eV of the edge, that vertical distance falls to about 0.62 eV.", "The gap of these bands, 1.94 eV, is well under HSE06's with spin–orbit coupling, 3.39, so their edges may be other states than the real ones, or have other shapes."], "on_the_method": {"known_error": "We have no test on bands as narrow as its holes', whose masses depend strongly on the functional, and whose real carriers often hop as small polarons."}}, "run_times": {"this_property": ["r²SCAN single point with band energies (12 atoms, 60 k-points, bands at 105 k-points): 20 s on 4 vCPUs (Intel Xeon).", "r²SCAN single point with band energies, 4 runs (12 atoms, 60 k-points): from 12 s (bands at 267 k-points) to 15 s (bands at 320 k-points) on 16 vCPUs (Intel Xeon), summing to 54 s.", "BoltzTraP2, band interpolation and Boltzmann transport (12 atoms, 4 bands, 632 irreducible k-points): 8 s on 4 vCPUs (AMD EPYC).", "Together these used 16 vCPU-minutes."]}}